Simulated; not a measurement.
{"formula": "LiBO2", "space_group": "P2_1/c", "property": "relaxed structure and formation energy", "method": {"name": "r²SCAN", "program": "dft", "known_error": "On oxides and halides in our tests, it missed measured formation enthalpies by 0.07 eV per atom and volumes by 1% on average. Its competing phases and elements may have used any of our builds. Put on one zero, their energies agreed within 0.13 meV per atom in nine of ten, but about one magnetic run in fifty ended in another state."}, "notes": ["A learned potential took the relaxation's first steps, and DFT finished it. No distortion of lower symmetry was looked for, except any that an order of spins or orbitals brings, so the crystal may be unstable against one.", "The hull is built from a list of measured and predicted phases of these elements, in the same method. Most of those were relaxed by a learned potential and then loosely by DFT, which in a few left the potential's cell as it was.", "A label such as O1 counts that element's sites, in the structure's order.", "The formation energy is relative to bcc Li, α-rhombohedral B and O₂ molecules.", "A real form can lie above another if it is made at high pressure or temperature. DFT can also misrank two forms, as r²SCAN puts rutile above anatase, and hcp Co above bcc.", "The gap in r²SCAN is typically 20 to 30% too narrow, by our tests."], "structure": {"cell": {"a": 5.819, "b": 4.354, "c": 6.412, "beta": 114.88}, "sites": [["Li", "4e", 0.0654, 0.2123, 0.1546], ["B", "4e", 0.3751, 0.6756, 0.2271], ["O", "4e", 0.144, 0.724, 0.6819], ["O", "4e", 0.415, 0.1441, 0.7411]], "relaxed_in": "r²SCAN", "before_relaxation": {"source": "a measured one from the Crystallography Open Database", "space_group": "P2_1/c", "cell": {"a": 5.838, "b": 4.348, "c": 6.449, "beta": 115.12}, "sites": [["Li", "4e", 0.0678, 0.2131, 0.1563], ["B", "4e", 0.3767, 0.6735, 0.228], ["O", "4e", 0.1452, 0.7259, 0.6831], ["O", "4e", 0.4154, 0.145, 0.7408]]}}, "values": {"formation_energy_eV_per_atom": -2.547, "energy_above_hull_meV_per_atom": 16, "cohesive_energy_eV_per_atom": 5.91, "band_gap_eV": 6.26, "gap_is_direct": true, "least_direct_gap_eV": 6.26, "density_g_per_cm3": 2.24, "volume_Å3_per_atom": 9.21, "magnetic_order": "none", "dimensions_of_bonding": 3, "is_polar": false, "nearest_neighbours_Å": {"B–O": 1.32, "Li–O": 1.93}, "neighbours": {"Li": "5 O (4 at 1.93 to 1.98 and 1 at 2.49 Å)", "B": "3 O (1 at 1.32, 1 at 1.39 and 1 at 1.41 Å)", "O1": "1 B at 1.32 Å and 4 Li (3 at 1.93 to 1.98 and 1 at 2.49 Å)", "O2": "2 B at 1.39 and 1.41 Å (133° apart) and 1 Li at 1.97 Å"}, "shortest_distances_of_other_pairs_Å": {"Li–Li": 2.58, "Li–B": 2.61}, "lowest_mixture_of_other_formulas": [{"formula": "Li6B4O9", "space_group": "P2_1/c", "share_of_atoms": 0.594, "formation_energy_eV_per_atom": -2.502, "structure_is_from": "the Materials Project"}, {"formula": "Li2B4O7", "space_group": "I4_1cd", "share_of_atoms": 0.406, "formation_energy_eV_per_atom": -2.589, "structure_is_from": "the Materials Project"}], "energy_above_that_mixture_meV_per_atom": -9}, "measured": ["Measured at an unlisted temperature: a = 5.838 Å, b = 4.348 Å, c = 6.449 Å and β = 115.12° (Zachariasen, Acta Crystallographica 17, 749, 1964; COD 2310701). The relaxed volume is 0.6% smaller. In the measured cell, the relaxed fractional coordinates put every atom within 0.02 Å of its measured place.", "The measured enthalpy of formation is −2.648 eV per atom, at 298 K, taken here to be of the form with space group P2_1/c (quoted by Wikipedia).", "The measured hardness is 1.88 GPa, a Vickers hardness, under 2.94 N, by microindentation, on a single crystal (Zhang et al., Light: Science & Applications, 2022).", "The measured melting point is 1118 K, by differential scanning calorimetry (Zhang et al., Light: Science & Applications, 2022).", "The measured heat capacity is 14.95 J/(K·mol of atoms), at 298.15 K (quoted by the CRC Handbook of Chemistry and Physics, 2000).", "The measured standard entropy is 12.88 J/(K·mol of atoms), at 298.15 K (quoted by the CRC Handbook of Chemistry and Physics, 2000).", "A measured enthalpy of formation is usually for about 298 K, and from the elements in their standard states. It includes zero-point motion and the heat that the compound and its elements take up from 0 K, which a calculated formation energy leaves out.", "Measured: density 2.18 g/cm³.", "Measured: formation enthalpy -1032.2 kJ/mol (298.15 K).", "Measured: formation enthalpy -246.7 kcal/mol (298 K).", "Measured: optical gap 7.56 eV (vacuum-UV transmission cutoff).", "Measured: volume 9.26 Å³/atom (diffraction)."], "notes_on_the_results": {"notes": ["Through its 5 O, Li shares edges with 4 Li and 1 B, and corners with 4 Li (Li–O–Li 111 to 158°) and 4 B. Through its 3 O, B shares an edge with 1 Li, and corners with 4 Li and 2 B (B–O–B 133°).", "The crystal lies 16 meV per atom above another structure of this formula, a measured one (COD 9009881) in space group I-42d. That structure has a formation energy of −2.562 eV per atom and 7.1 Å³ per atom, and is listed with 8 atoms in its primitive cell. On its own mesh of k-points, that structure's gap is 8.2 eV in r²SCAN.", "The relaxed crystal is itself among the listed phases, one from the Materials Project, and the Materials Project or the COD lists a sample in its space group.", "No moments survive from a start with parallel spins.", "The band gap is direct, at Γ."]}, "run_times": {"relaxation_and_ground_state": ["r²SCAN single point, 2 runs (16 atoms): 6 s (72 k-points, spin-polarised) and 9 s (294 k-points) on 4 vCPUs (AMD EPYC 9R45).", "r²SCAN relaxation (16 atoms, 72 k-points, 6 steps): 7 s on 4 vCPUs (AMD EPYC 9R45).", "r²SCAN single point with band energies, 2 runs (16 atoms, 72 k-points): 7 s (bands at 5 k-points) and 11 s (bands at 128 k-points) on 4 vCPUs (Intel Xeon).", "Together these used 2.7 vCPU-minutes."]}}